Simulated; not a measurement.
{"formula": "RhF3", "space_group": "R-3c", "property": "electric field gradients and quadrupole couplings", "method": {"name": "r²SCAN", "program": "dft", "known_error": "In our tests on 74 crystals, 83 quadrupole couplings of various elements lay typically 10% from the measured ones, and within 25% four times in five, though small ones can be far off."}, "notes": ["The gradients are for atoms at rest. Vzz is the tensor's principal value of largest size.", "The remaining notes are on the crystal's structure and ground state.", "In our tests on compounds of Rh, Ir, Pd, Pt or Au with oxygen or a halogen, the gap in r²SCAN was typically 30 to 50% narrower than HSE06's, which may itself be too wide."], "values": {"sites": {"Rh": {"Vzz_1e21_V_per_m2": -1.47, "asymmetry": 0.0}, "F": {"Vzz_1e21_V_per_m2": 18.5, "asymmetry": 0.66, "Vzz_axis": "at 24° to its shortest bond (to Rh)"}}}, "structure": {"cell": {"a": 4.883, "c": 13.605}, "sites": [["Rh", "6b", 0, 0, 0], ["F", "18e", 0.3343, 0, 0.25]], "relaxed_in": "r²SCAN", "starting_structure": "a measured one from the Crystallography Open Database"}, "ground_state": {"method": "r²SCAN", "program": "dft", "energy_above_hull_meV_per_atom": 0, "magnetic_order": "none"}, "notes_on_the_results": {"notes": ["By Löwdin's projections, F's p orbital along the axis of Vzz holds 1.68 electrons, and the two across it 1.93 each on average. These counts move charge from anions to cations, so they compare only between sites with like neighbours, and to about 0.03 electron. They can explain a change of tens of percent in a gradient, but no smaller one."]}, "run_times": {"this_property": ["r²SCAN single point with electric field gradients (8 atoms, 432 k-points): 5 s on 4 vCPUs (AMD EPYC).", "r²SCAN single point (8 atoms, 432 k-points): 5 s on 4 vCPUs (AMD EPYC).", "Together these used 40 vCPU-seconds."]}}